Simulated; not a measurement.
{"formula": "Sr2CaPd6Pt3", "space_group": "R-3m", "property": "orbital make-up of the electronic states", "method": {"name": "r²SCAN, with Löwdin's projections of the states", "program": "our DFT code", "known_error": "In our tests on 61 crystals, our DFT code and VASP agreed within 0.05 eV on a centre and 1 point on a share nine times in ten, but another choice of orbitals often changes a share by 10 to 60% of itself, and typically moves a centre by 0.1 eV, or by 0.3 for an early metal's d and 0.7 for a metal's p."}, "notes": ["Our DFT code projects the states on free atoms' orbitals, made orthogonal by Löwdin's method, and our own script averages over energy, so counts and shares are approximate.", "A shell's centre is the mean energy of the middle 80% of its filled states, over all its element's atoms, and its marks are the means around their 10% and 90% points. Its count includes its share of the bonds, so a formally empty shell has one too.", "Energies are from the Fermi level, and states are counted down to −12 eV. A shell may have gaps between its marks, so its centre is a mean and needn't be a level. Weight in a distant band can pull a mark far out, and the centre too.", "Densities of states are of both spins, and are converged to about 5%, except beside narrow peaks and in dips. Those at the Fermi level are averaged over about 0.1 eV, so beside a steep edge they take in its tail.", "The rest of the states lies in shells that aren't named, such as most elements' outer s, or in no orbital, as between the atoms. Most metals' empty p shells aren't projected on, so their neighbours' counts and shares take in part of that weight.", "The empty d shells of Sr and Ca are projected on for the shares, and not for the counts.", "The d shells of Sr and Ca are wide enough to take in part of the neighbours' states, so their weight at the Fermi level can be too high.", "These states are calculated without spin–orbit coupling, which would split Pt 5d."], "structure": {"cell": {"a": 5.437, "c": 26.725}, "sites": [["Sr", "6c", 0, 0, 0.1395], ["Ca", "3a", 0, 0, 0], ["Pd", "18h", 0.1661, 0.8339, 0.2511], ["Pt", "3b", 0, 0, 0.5], ["Pt", "6c", 0, 0, 0.3322]], "relaxed_in": "r²SCAN", "starting_structure": "a calculated one from the Open Quantum Materials Database"}, "values": {"filled_shells": {"Pd 4d": {"electrons_per_atom": 9.4, "centre_eV": -2.74, "lower_mark_eV": -4.5, "upper_mark_eV": -1.0}, "Pt 5d": {"electrons_per_atom": 9.2, "centre_eV": -2.64, "lower_mark_eV": -4.5, "upper_mark_eV": -0.8}}, "states_at_the_fermi_level_per_eV_per_atom": 0.82, "mean_states_per_eV_per_atom_in_ranges_from_the_fermi_level": {"−1.5 to 0 eV": 1.13, "−0.3 to 0 eV": 0.65, "0 to 0.3 eV": 0.69, "0 to 1.5 eV": 0.37}, "shares_at_the_fermi_level_percent": {"Pd 4d": 53, "Pt 5d": 31, "Sr 4d": 3, "Ca 3d": 1, "the rest": 11}, "states_at_the_fermi_level_per_eV_per_atom_of_its_element": {"Sr 4d": 0.16, "Ca 3d": 0.14, "Pd 4d": 0.87, "Pt 5d": 1.01}}, "ground_state": {"method": "r²SCAN", "program": "our DFT code", "energy_above_hull_meV_per_atom": 88, "magnetic_order": "none"}, "notes_on_the_results": {"notes": ["Within 1.5 eV of the Fermi level the density of states, per eV and atom and averaged over about 0.1 eV, is highest (1.79) at −1.20 eV. Within 1.5 eV of the Fermi level it is lowest (0.22) at +0.45 eV."]}, "run_times": {"this_property": ["Our DFT code, r²SCAN single point with density of states, 2 runs (12 atoms, 8×8×8 k-mesh, 14×14×14 k-mesh for the density of states): 51 to 68 s each on 16 vCPUs (Intel Xeon).", "Of these, the runs added for the analysis of the shells (methods run: r²SCAN) used 14 vCPU-minutes.", "Of these, the runs added for the analysis of the Fermi level (methods run: r²SCAN) used 18 vCPU-minutes.", "A calculation may also rest on runs that weren't added for it."]}}